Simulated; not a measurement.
{"material": "amorphous C₆₉Si₂₂H₉ at 2.725 g/cm³", "family": "covalent amorphous films", "design": {"base": "C", "second": "Si", "second_percent": 22, "third": "H", "third_percent": 9, "fourth": null, "fourth_percent": 0, "packing": 98}, "nominal_atomic_percent": {"C": 69.0, "H": 9.0, "Si": 22.0}, "method": "One cell of this glass, which learned potentials quenched from the melt and DFT then relaxed. One cell's values scatter about the glass's. Springs hindered gas molecules from forming while it was hot, and where there is Si they also hinder any O from bonding to C or H. The density is an input. So fast a quench leaves far more dangling bonds than a real film has, and the composition may really crystallise or unmix. VASP then calculated the cells in r²SCAN+rVV10 at one k-point, without spin. A cell counts as relaxed if no force is over 0.15 eV/Å. A learned potential proposes how the ions follow a strain or a field, and directions in which it slides are pinned. That can leave one cell's modulus a fifth too high. The moduli are Voigt's averages, an upper bound. Neighbours are counted within 0.4 Å of the sum of their covalent radii but not across four-membered rings, and their means are over the atoms other than hydrogen. The mean bond length averages each kind of bond's median, and leaves out bonds to hydrogen. The formation energy is from the elements' crystals and molecules, whose runs had their own cutoff and k-meshes, with no correction. The electrons' responses are plain r²SCAN's. The spectrum is of independent electrons on a finer mesh, with the empty bands raised by HSE06's shift. The index is at 633 nm, from ε∞ in a finite field, with that spectrum's dispersion. A defect's absorption can pull a cell's index below √ε∞.", "check_against_measurements": {"summary": "Against measurements on deposited films, at their measured densities, this method's mean error, and its root-mean-square error in a change, were: Young's modulus 15% high and 31% (9 cases, and 4 with no value); index 31% high and 76% (10 cases, and 7 with no value); dielectric constant κ 4% low and 23% (13 cases, and 1 with no value). Over amorphous materials of all sorts, they were 1% high and 2% for 50 bond lengths, and 1% high and 13% for 53 coordination numbers. The index did no better than predicting no change. No formation energy or thermal conductivity was compared.", "properties": {"Young's modulus": {"bar": "missed, with an error in a change of 31%, against a bar of 22% and 143% for predicting no change", "least_change_taken_as_resolved": "37%"}, "dielectric constant κ": {"bar": "missed, with an error in a change of 23%, against a bar of 15% and 40% for predicting no change", "least_change_taken_as_resolved": "27%"}, "mean bond length": {"bar": "missed, with an error in a change of 2.7% among films, against a bar of 2% and 22% for predicting no change", "least_change_taken_as_resolved": "4%"}, "mean coordination number": {"bar": "missed, with an error in a change of 13% (15% among films), against a bar of 10% and 69% for predicting no change", "least_change_taken_as_resolved": "17%"}}, "failed": {"refractive index": "an error in a change of 76%, against a bar of 3.5% and 18% for predicting no change"}}, "atoms_in_the_cell": {"C": 75, "H": 10, "Si": 24}, "density_g_per_cm3": 2.725, "youngs_modulus_gpa": 296.175, "mean_coordination": 3.657, "mean_bond_length_angstrom": 1.72, "formation_energy_ev_per_atom": 0.466, "pressure_gpa": 6.47, "bulk_modulus_gpa": 186.525, "shear_modulus_gpa": 119.874, "failures": [], "structure_from_the_learned_potential": {"cubic_cell_side_angstrom": 9.885, "positions_angstrom": {"C": [[0.663, 4.769, 0.535], [1.979, 2.754, 7.466], [5.568, 9.778, 9.307], [4.029, 6.068, 9.35], [0.879, 4.715, 2.054], [4.388, 1.382, 3.546], [2.534, 2.677, 2.638], [2.81, 5.325, 5.825], [2.954, 0.922, 9.647], [1.13, 3.217, 2.616], [4.0, 5.078, 0.395], [0.285, 5.459, 5.433], [1.629, 7.104, 1.958], [1.385, 7.602, 7.661], [1.215, 3.254, 6.324], [5.875, 3.873, 9.18], [1.371, 2.635, 5.033], [2.616, 9.303, 6.457], [6.376, 4.339, 6.819], [2.999, 1.704, 3.561], [3.599, 1.177, 8.466], [5.522, 4.53, 8.042], [4.849, 0.52, 8.258], [0.278, 9.426, 3.674], [5.118, 8.381, 2.784], [0.725, 7.351, 0.725], [8.453, 4.496, 8.121], [1.593, 1.147, 0.192], [2.865, 5.767, 3.413], [4.96, 9.654, 0.677], [5.312, 0.447, 6.946], [7.53, 5.316, 7.217], [2.387, 6.101, 4.656], [1.183, 3.598, 9.739], [2.118, 1.33, 4.824], [5.113, 4.131, 0.494], [3.571, 0.058, 0.708], [2.091, 5.6, 2.171], [1.076, 0.115, 4.808], [6.827, 0.241, 2.382], [4.626, 2.918, 1.184], [1.412, 5.023, 7.786], [2.587, 9.287, 1.435], [5.071, 0.81, 4.609], [1.537, 9.023, 5.75], [9.538, 5.082, 2.833], [0.84, 3.376, 4.041], [4.744, 5.809, 8.141], [3.04, 0.882, 6.11], [4.508, 0.729, 5.864], [5.634, 9.311, 1.937], [0.856, 8.61, 0.073], [2.798, 8.012, 1.98], [8.994, 6.526, 2.878], [1.209, 6.244, 8.375], [9.168, 8.052, 6.219], [0.923, 2.323, 0.454], [2.84, 1.717, 7.37], [0.833, 7.785, 6.155], [0.105, 2.373, 1.738], [4.226, 6.194, 3.006], [3.379, 3.427, 1.816], [1.654, 3.777, 8.46], [2.888, 8.137, 7.409], [5.371, 6.874, 5.755], [1.412, 4.789, 6.335], [3.813, 4.251, 5.503], [0.72, 6.15, 9.733], [9.798, 4.495, 4.261], [3.07, 4.731, 1.373], [1.232, 9.783, 0.946], [3.999, 7.576, 2.491], [0.717, 8.732, 8.521], [8.148, 9.7, 1.66], [1.057, 6.707, 4.967]], "H": [[1.157, 9.682, 8.214], [4.766, 6.35, 3.928], [3.505, 3.711, 4.61], [3.397, 6.932, 9.472], [8.008, 0.058, 0.598], [8.792, 1.982, 4.01], [3.908, 3.546, 6.325], [6.276, 9.872, 6.757], [4.348, 2.224, 0.397], [3.344, 8.441, 8.351]], "Si": [[6.83, 0.168, 4.307], [5.521, 4.95, 5.305], [6.992, 6.7, 0.377], [8.54, 6.256, 5.94], [6.606, 4.0, 3.435], [8.374, 3.237, 4.685], [0.511, 7.573, 3.435], [5.731, 2.006, 2.429], [8.61, 7.712, 1.477], [8.831, 8.965, 7.84], [7.549, 3.114, 9.322], [8.965, 9.649, 5.133], [8.783, 5.329, 9.676], [9.296, 3.182, 7.063], [8.434, 3.595, 1.716], [5.694, 5.432, 1.878], [9.785, 0.508, 2.154], [8.372, 1.388, 7.966], [6.831, 8.482, 8.819], [7.5, 6.289, 3.892], [6.253, 6.81, 7.438], [6.943, 2.519, 6.378], [6.041, 7.929, 4.358], [3.813, 6.64, 6.709]]}}, "structure_relaxed_by_dft": {"cubic_cell_side_angstrom": 9.885, "positions_angstrom": {"C": [[0.614, 4.78, 0.523], [2.003, 2.79, 7.45], [5.587, 9.791, 9.268], [4.081, 6.114, 9.414], [0.86, 4.715, 2.047], [4.306, 1.267, 3.472], [2.5, 2.66, 2.615], [2.829, 5.346, 5.79], [2.969, 0.911, 9.66], [1.106, 3.218, 2.604], [4.016, 5.092, 0.425], [0.295, 5.47, 5.41], [1.657, 7.087, 1.922], [1.396, 7.617, 7.647], [1.273, 3.289, 6.296], [5.875, 3.888, 9.231], [1.39, 2.662, 5.018], [2.648, 9.312, 6.418], [6.323, 4.256, 6.867], [2.949, 1.631, 3.52], [3.619, 1.203, 8.477], [5.491, 4.52, 8.09], [4.906, 0.656, 8.267], [0.265, 9.436, 3.671], [5.14, 8.321, 2.766], [0.864, 7.344, 0.679], [8.45, 4.496, 8.133], [1.614, 1.148, 0.214], [2.843, 5.751, 3.396], [4.96, 9.595, 0.631], [5.472, 0.824, 6.94], [7.516, 5.233, 7.181], [2.379, 6.128, 4.622], [1.162, 3.599, 9.725], [2.112, 1.346, 4.818], [5.142, 4.168, 0.568], [3.585, 0.036, 0.701], [2.072, 5.6, 2.146], [1.034, 0.149, 4.837], [6.778, 0.26, 2.345], [4.628, 2.925, 1.192], [1.423, 5.053, 7.762], [2.616, 9.274, 1.488], [5.04, 0.811, 4.59], [1.533, 9.05, 5.748], [9.507, 5.081, 2.823], [0.809, 3.385, 4.029], [4.756, 5.83, 8.166], [3.063, 0.915, 6.101], [4.528, 0.872, 5.837], [5.629, 9.24, 1.898], [0.89, 8.601, 0.088], [2.842, 7.977, 1.977], [9.002, 6.567, 2.82], [1.207, 6.267, 8.341], [9.158, 8.046, 6.229], [0.911, 2.32, 0.432], [2.848, 1.737, 7.375], [0.826, 7.801, 6.152], [0.098, 2.379, 1.736], [4.244, 6.111, 3.041], [3.346, 3.406, 1.8], [1.639, 3.797, 8.449], [2.91, 8.155, 7.388], [5.402, 6.822, 5.741], [1.431, 4.816, 6.306], [3.799, 4.245, 5.426], [0.711, 6.16, 9.715], [9.797, 4.514, 4.248], [3.048, 4.721, 1.357], [1.246, 9.775, 0.971], [4.036, 7.497, 2.475], [0.727, 8.73, 8.526], [8.113, 9.738, 1.646], [1.047, 6.731, 4.956]], "H": [[1.144, 9.7, 8.225], [4.7, 6.323, 3.997], [3.495, 3.77, 4.494], [3.426, 6.97, 9.509], [8.022, 0.076, 0.566], [8.82, 1.896, 4.184], [3.84, 3.491, 6.213], [6.228, 0.039, 6.749], [4.38, 2.258, 0.37], [3.374, 8.468, 8.326]], "Si": [[6.805, 0.191, 4.285], [5.534, 4.866, 5.305], [6.875, 6.679, 0.426], [8.517, 6.22, 5.888], [6.625, 3.745, 3.497], [8.382, 3.136, 4.893], [0.516, 7.587, 3.404], [5.67, 1.937, 2.414], [8.474, 7.773, 1.487], [8.831, 8.955, 7.873], [7.553, 3.126, 9.335], [8.951, 9.643, 5.129], [8.76, 5.411, 9.677], [9.366, 3.214, 7.071], [8.451, 3.656, 1.702], [5.768, 5.353, 2.079], [9.774, 0.52, 2.152], [8.489, 1.398, 8.055], [6.823, 8.46, 8.805], [7.486, 6.325, 3.807], [6.265, 6.77, 7.42], [6.821, 2.344, 6.624], [6.057, 7.931, 4.373], [3.826, 6.625, 6.726]]}}, "run_times": ["melt and quenches on learned NEPs in LAMMPS, and an anneal on PET-MAD-S 1.6, 6 runs (109 to 110 atoms): 4,084 to 6,989 s each on 4 vCPUs (AMD EPYC, Intel Xeon).", "r²SCAN+rVV10 relaxation in VASP, 5 runs (109 to 110 atoms): 399 to 1,020 s each on 16 vCPUs (AMD EPYC).", "r²SCAN response to a field in VASP, with no result, 2 runs: 47 to 3,290 s each on 16 vCPUs (AMD EPYC).", "r²SCAN+rVV10 elastic constants in VASP, 5 runs (109 to 110 atoms): 341 to 798 s each on 16 vCPUs (AMD EPYC, Intel Xeon).", "HSE06 levels in VASP, 3 runs (109 to 110 atoms): 96 to 848 s each on 16 vCPUs (AMD EPYC).", "r²SCAN optical spectrum in VASP, 3 runs (109 to 110 atoms): 223 to 303 s each on 16 vCPUs (AMD EPYC, Intel Xeon).", "r²SCAN response to a field in VASP (109 atoms): 1,704 s on 16 vCPUs (AMD EPYC).", "r²SCAN+rVV10 force constants in VASP (109 atoms): 478 s on 16 vCPUs (AMD EPYC)."]}